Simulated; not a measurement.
{"step": "CHCHCH* → CHCHC* + H*", "face": "HfN(100)", "about": "Part of a network of reactions for the thermal atomic layer deposition of HfN on itself. The slab was cut from the crystal at rev-vdW-DF2's lattice (a = 4.529 Å), and is 6.9 Å thick, with its lowest 50% of atoms held and Hf and N outermost. In rev-vdW-DF2 it had the lowest surface energy of 6 endings with the film's own formula, of 6 low-index faces that aren't polar, each in its smallest cell. In rev-vdW-DF2's tests of this slab with Cl, CO and an adatom, a finer k-mesh than the energies' moved an energy of adsorption by up to 0.02 eV (1.1%), a wider cell (where the site was the same) by 0.01 eV (0.6%), and more held layers by 0.07 eV (3.0%), where the percentages are of those energies' mean size. Its low work function can bring the program's warning of density in the vacuum, but 7.5 Å more vacuum moved the energies of NH₃, NH₂ and Br by at most 0.001 eV (0.1% of their binding). Vibrations are taken on a rigid slab, so by the reduced mass the stretch of a bond to one of its N, other than H's, can be a quarter or more too low.", "method": "Plane-wave PAW DFT in our DFT code. rev-vdW-DF2 made the structures and vibrations, from starts that learned potentials proposed, and r²SCAN+rVV10, optB88-vdW and RPBE are single points on those structures. optB88-vdW is close kin to rev-vdW-DF2, so their agreement shows little, and RPBE has no dispersion, so it binds large fragments too weakly. A star marks what is adsorbed. Each fragment is alone in its cell on a clean face, where a film that grows is crowded and rough. Energies are electronic, with no zero-point energy unless they say so. The slab is Hf40N40, with its lowest 40 atoms held, in a cell of 1.03 nm² by 22.5 Å, with a dipole correction. Its k-mesh is 2×2 shifted for structures and 3×3 for energies, which are extrapolated from a Gaussian smearing of 0.2 eV. Each energy had a search for lower electronic states. rev-vdW-DF2's also tested for a magnet, and the other methods have spin only where it found one. Wavenumbers are with the slab held still, so by the reduced mass the stretch of a bond to one of its atoms is too low, by up to about half where that atom is much the lighter. Reactants and products are each at their lowest found, and apart, from runs that aren't among those timed here. Atoms count as bonded within 1.22 times the sum of their covalent radii plus 0.1 Å, and hollows of different stacking aren't told apart.", "search": "The learned potential PET-MAD began 18 scans and 40 guesses with the bonds half made, and refined the lowest, which it also tried at 24 other places. Another learned potential climbed from 32 copies of the lowest tops. DFT tried 2 of the lowest paths, and a lower one may exist. Moves between sites and conformers are taken to be faster than the step. One calculator jumped between all these structures, which is the likely cause of any warning on its trajectory's energy.", "known_errors": ["Against 15 barriers of small molecules on Ru, Rh, Ir and NiAl, derived from measurements (three are those of functionals that match molecular beams, one of them RPBE), the mean absolute error was 0.41 eV (46% of the mean size) in rev-vdW-DF2, 0.50 (55%) in r²SCAN+rVV10, 0.35 (39%) in optB88-vdW and 0.16 (18%) in RPBE. On average rev-vdW-DF2 put the 7 from the gas 0.56 eV (77%) too low, the 5 splittings on the surface 0.29 eV (31%) too low and the 3 recombinations 0.28 eV (22%) too high. In rev-vdW-DF2, 29 differences between them of over 0.2 eV (0.87 on average) were 58% off, and 86% had the right sign. So rev-vdW-DF2 missed our pass mark (0.2 eV and 25%, with differences under 50% off and 85% right in sign). RPBE met it. Trends between faces are barely tested. No measured case had a halogen, a precursor or a large ligand, or was on Mo or a silicide.", "A random 162 steps were searched again on PET-MAD alone, about three times as hard and from another seed. In rev-vdW-DF2 its top was over 0.1 eV lower (about 14% of a typical barrier) in 24, and that much higher in 11. Only 10 of the lower ones were converged saddles that lead to the products, and those were at most 0.5 eV lower.", "As a test of the program alone, VASP made r²SCAN+rVV10 single points on the same structures for 1099 steps of smaller fragments without spin. Its barriers differed from our DFT code's by a mean 0.004 eV (0.6% of their mean size), and by at most 0.03."], "outcome": "The top is a saddle that was converged on DFT's forces, with a negative curvature along its mode. DFT relaxations from its two sides gave the structures before and after it. Those could stop at 0.05 eV/Å, so either may be a shelf and no true minimum.", "top_above_the_reactants_eV": {"rev-vdW-DF2": 1.49, "r²SCAN+rVV10": 1.68, "optB88-vdW": 1.64, "RPBE": 1.8, "range": "0.31 eV, 19% of their mean size (0.19 eV without RPBE)"}, "reaction_energy_eV": {"rev-vdW-DF2": 0.66, "r²SCAN+rVV10": 0.67, "optB88-vdW": 0.69, "RPBE": 0.74, "range": "0.08 eV, 12% of their mean size (0.03 eV without RPBE)", "signs": "agree"}, "rates": {"about": "By transition-state theory, at kT/h over the highest in free energy of the top and the two sides, with no tunnelling, diffusion or count of equivalent paths. Where two fragments meet, a constant is per site, and is to be multiplied by both coverages. The adsorbate's atoms vibrate harmonically on a rigid slab, with imaginary modes and those under 50 cm⁻¹ raised to that, which understates the entropy of what is loosely bound.", "°C": [200, 300, 400], "forward": {"rev-vdW-DF2_zero_point_change_to_the_top_eV": -0.13, "rev-vdW-DF2_prefactor_over_the_top_at_300_°C_per_s": "5.1e+12", "log10_rate_constant_per_s": {"rev-vdW-DF2": [-1.9, 0.7, 2.5], "r²SCAN+rVV10": [-3.9, -1.0, 1.1], "optB88-vdW": [-3.4, -0.6, 1.5], "RPBE": [-5.2, -2.0, 0.2], "range": [3.3, 2.7, 2.3], "range_without_RPBE": [2.0, 1.7, 1.4]}}, "backward": {"rev-vdW-DF2_zero_point_change_to_the_top_eV": 0.0, "rev-vdW-DF2_prefactor_over_the_top_at_300_°C_per_s": "1.9e+12", "log10_rate_constant_per_s": {"rev-vdW-DF2": [3.4, 4.9, 6.0], "r²SCAN+rVV10": [1.5, 3.4, 4.7], "optB88-vdW": [2.3, 4.0, 5.2], "RPBE": [1.0, 3.0, 4.3], "range": [2.4, 1.9, 1.7], "range_without_RPBE": [1.9, 1.5, 1.3]}}}, "in_rev-vdW-DF2": {"apart": {"CHCHCH*": "C to 2 Hf (×2); C to 1 Hf", "CHCHC*": "C to 3 Hf and 1 N; C to 1 Hf", "H*": "H to 1 Hf"}, "along_the_path": {"before": {"eV_against_the_top_on_the_structures_mesh": -0.41, "parting_C1–H2_Å": 1.15, "bonded": "C to 2 Hf and 1 N; H to 1 Hf; C to 1 Hf; C to 2 Hf"}, "top": {"eV_against_the_top_on_the_structures_mesh": 0.0, "parting_C1–H2_Å": 1.64, "bonded": "C to 3 Hf and 1 N; H to 1 Hf; C to 1 Hf; C to 2 Hf"}, "after": {"eV_against_the_top_on_the_structures_mesh": -0.71, "parting_C1–H2_Å": 3.06, "bonded": "C to 3 Hf and 1 N; H to 1 Hf; C to 1 Hf; C to 2 Hf"}}, "at_the_top": {"bonds_to_the_slab_Å": {"C1–N(s)": [1.48], "C1–Hf(s)": [2.18, 2.69, 2.69], "H2–Hf(s)": [1.97], "C3–Hf(s)": [2.57], "C5–Hf(s)": [2.28, 2.67]}, "own_bonds_Å": {"C1–C3": 1.45, "C3–H4": 1.1, "C3–C5": 1.39, "C5–H6": 1.1}, "bader_charge_e": -1.27, "bader_charges_e": {"C1": -0.19, "H2": -0.35, "C3": -0.18, "H4": 0.01, "C5": -0.54, "H6": -0.03}, "work_function_eV": {"clean": 2.87, "with_it": 3.33}, "d_band_centre_of_the_bonded_atoms_when_clean_eV": 1.44, "largest_move_of_a_slab_atom_Å": 0.21, "wavenumbers_cm-1": "896i 195 256 328 419 463 570 648 752 794 877 1043 1130 1243 1348 1438 2945 3007", "structure_Å": "C1 0.00 0.00 1.24; H2 -1.51 0.35 1.78; C3 0.43 -1.03 2.16; H4 0.99 -0.71 3.05; C5 -0.02 -2.33 1.92; H6 0.38 -3.10 2.60; Hf(s) -2.34 0.46 0.00; Hf(s) 1.75 -1.66 0.04; Hf(s) 0.81 1.53 -0.09; N(s) -0.32 -0.57 -0.09; Hf(s) -1.26 -2.70 0.05"}}, "run_times": ["a search for a fragment's poses with the learned potential PET-MAD (86 atoms): 484 s on 16 vCPUs (AMD EPYC).", "a search for a step's saddles with the learned potential PET-MAD (86 atoms): 1,032 s on 16 vCPUs (AMD EPYC).", "rev-vdW-DF2 search for a saddle and its ends in our DFT code, with the learned potential PET-MAD choosing the steps (86 atoms): 906 s on 16 vCPUs (AMD EPYC).", "rev-vdW-DF2 relaxation of a slab in our DFT code (80 atoms): 41 s on 16 vCPUs (AMD EPYC).", "rev-vdW-DF2 single point on a slab in our DFT code, with a search for lower electronic states, 3 runs (80 to 86 atoms): 29 to 457 s each on 16 vCPUs (AMD EPYC).", "r²SCAN+rVV10 single point on a slab in our DFT code, with a search for lower electronic states, 2 runs (80 to 86 atoms): 399 to 533 s each on 16 vCPUs (Intel Xeon).", "optB88-vdW single point on a slab in our DFT code, with a search for lower electronic states, 2 runs (80 to 86 atoms): 164 to 274 s each on 16 vCPUs (Intel Xeon).", "RPBE single point on a slab in our DFT code, with a search for lower electronic states, 2 runs (80 to 86 atoms): 51 to 101 s each on 16 vCPUs (AMD EPYC, Intel Xeon).", "searches for saddles and their ends with a learned potential, and not DFT (86 atoms): 18 s on one shared H100.", "rev-vdW-DF2 force constants of an adsorbate by finite differences in our DFT code (86 atoms): 584 s on 16 vCPUs (AMD EPYC)."]}